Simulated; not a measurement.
{"formula": "YIr3", "space_group": "R-3m", "property": "band gap", "method": {"name": "HSE06, without phonons or spin–orbit coupling", "program": "dft", "known_error": "In our tests HSE06 closed several narrow gaps, of up to 0.3 eV, and an optical one of 0.75 eV. A zero can also be false where the real crystal has a lower symmetry."}, "notes": ["The remaining notes are on the crystal's structure and ground state.", "A real form can lie above another if it is made at high pressure or temperature. DFT can also misrank two forms, as r²SCAN puts rutile above anatase, and hcp Co above bcc."], "caution": "The crystal's structure or ground state is in some doubt; see the notes after the results.", "values": {"band_gap_eV": 0.0, "band_gap_with_spin_orbit_eV": null}, "measured": ["Measured: band gap 0 eV (a metal, no gap)."], "structure": {"cell": {"a": 5.276, "c": 26.2}, "sites": [["Y", "3a", 0, 0, 0], ["Y", "6c", 0, 0, 0.1391], ["Ir", "3b", 0, 0, 0.5], ["Ir", "6c", 0, 0, 0.3325], ["Ir", "18h", 0.1658, 0.8342, 0.4151]], "relaxed_in": "r²SCAN", "starting_structure": "a calculated one from the Materials Project"}, "ground_state": {"method": "r²SCAN", "program": "dft", "energy_above_hull_meV_per_atom": 12, "band_gap_eV": 0.0, "band_gap_with_spin_orbit_eV": 0.0, "magnetic_order": "none"}, "notes_on_the_results": {"notes": ["HSE06 with spin–orbit coupling wasn't run, since so plain a metal would have no gap with it either.", "The remaining notes are on the crystal's structure and ground state.", "Another structure of this formula, one built by analogy with a form of YRh₃, in space group P6_3/mmc, lies 8 meV per atom below the crystal."]}, "run_times": {"this_property": ["HSE06 single point with band energies (12 atoms, 75 k-points, bands at 9 k-points): 2.5 min on 16 vCPUs (AMD EPYC)."]}}